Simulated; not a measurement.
{"formula": "SrO", "space_group": "Fm-3m", "property": "point defect", "of": {"defect": "N on O's site"}, "method": {"name": "HSE06 supercell at one k-point, with the atoms held where r²SCAN left them after a search in PBEsol, and corrected for its size", "program": "VASP 6.6.1, with our DFT code for the band gap and the permittivities, and pydefect 0.10.1 for the correction", "known_error": "Only two deep acceptors' levels were checked, which were 0.06 and 0.13 eV deeper than measured."}, "notes": ["Charges from +1 to −1 were calculated, in a supercell of 54 atoms whose images lie 10.9 Å apart. There, at one mean-value k-point, away from Γ, VASP relaxed seven defect structures with PBEsol, and then, with r²SCAN, the best at each charge that the defect held. A relaxation stops, often at its first step in the second functional, once it is predicted to gain under 4 meV more in the first or 8 meV in the second, and that gain is counted. One that runs out of steps may have up to 50 meV left. The size correction (after Kumagai and Oba) uses a static permittivity of 17.0.", "Each charge's spin was chosen in PBEsol, at a k-point that splits degenerate levels, so a higher one may be the true one. Only the nearest neighbours are listed, so longer bonds may be left out.", "The remaining notes are on the crystal's structure and ground state.", "The gap in r²SCAN is typically 20 to 30% too narrow, by our tests."], "caution": "Some of these results are doubtful; see the notes after them.", "structure": {"cell": {"a": 5.16}, "sites": [["Sr", "4a", 0, 0, 0], ["O", "4b", 0.5, 0.5, 0.5]], "relaxed_in": "r²SCAN", "starting_structure": "a measured one from the Crystallography Open Database"}, "values": {"host_band_gap_eV": 4.8, "stable_charges": [1, 0, -1], "transition_levels": [{"charges": "+1/0", "above_valence_band_eV": 1.11, "below_conduction_band_eV": 3.69}, {"charges": "0/-1", "above_valence_band_eV": 2.57, "below_conduction_band_eV": 2.22}]}, "ground_state": {"method": "r²SCAN", "program": "our DFT code", "energy_above_hull_meV_per_atom": 0, "magnetic_order": "none"}, "notes_on_the_results": {"notes": ["VASP then ran HSE06 on three of the defect's structures and on the perfect cell, with the atoms held. Those are the states that were stable in r²SCAN or might become so, and the hybrid hasn't tested any other charge. The valence-band top is the perfect cell's highest level, moved by r²SCAN's step from its k-point to the true top, and the gap of 4.8 eV is HSE06's by our DFT code.", "As the Fermi level rises through the gap, the defect's charge goes from +1 to 0, then −1. (+1/0) lies 1.11 eV above the valence-band top and 3.69 eV below the conduction-band bottom. (0/−1) lies 2.57 eV above the valence-band top and 2.22 eV below the conduction-band bottom.", "Counting from the valence-band top, the study from r²SCAN's energies, in the same gap, has (+1/0) at 1.18 eV; (0/−1) at 2.59 eV.", "At a charge of −1, it has 6 Sr at 2.55 Å, where O had 6 Sr at 2.58 Å. At a charge of 0, with one unpaired electron and 84% of the atoms' spin on one N, it has 6 Sr at 2.57 to 2.64 Å, where O had 6 Sr at 2.58 Å. At a charge of +1, with two unpaired electrons and 85% of the atoms' spin on one N, it has 6 Sr at 2.70 Å, where O had 6 Sr at 2.58 Å.", "HSE06 often makes so wide a gap too narrow, by a few tenths of an eV or, in the widest, by over 2 eV, so levels may lie further from one edge or both than is given, and one just inside the true gap may be missed.", "The remaining notes are on the crystal's structure and ground state.", "Learned potentials relaxed some other structures of this formula and put them higher, and DFT didn't calculate them, so one may still be lower."]}, "run_times": {"this_property": ["Our DFT code, r²SCAN single point (2 atoms, 7×7×7 k-mesh): 2 s on 4 vCPUs (AMD EPYC).", "Our DFT code, HSE06 single point with band energies (2 atoms, 5×5×5 k-mesh, bands at 2 k-points): 4 s on 16 vCPUs (AMD EPYC).", "Our DFT code, r²SCAN single point with band energies (2 atoms, 8×8×8 k-mesh, bands at 4 k-points): 2 s on 4 vCPUs (AMD EPYC).", "Our DFT code, r²SCAN DFPT Γ-point phonons, permittivity and Born charges with their ground state (2 atoms, 7×7×7 k-mesh, 7×7×7 k-mesh for the density and further k-points of its own for the field's response): 7 s on 4 vCPUs (AMD EPYC).", "pydefect, finite-size charge corrections, 9 runs: 2 to 5 s each on 4 vCPUs, summing to 21 s.", "Its runs, timed or not, include those on the perfect crystal, and the semilocal search for the defect's structures."]}}